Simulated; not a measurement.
{"formula": "Ca2AuZn4Si3", "space_group": "P-4m2", "property": "vacancy", "of": {"defect": "Ca vacancy", "charge": 0}, "method": {"name": "r²SCAN supercell, relaxed in a fixed cell", "program": "dft", "known_error": "In 25 pure metals the vacancy's energy was 0.3 eV from the measured one on average and up to 1.1 eV off; no alloy or metallic compound was checked, and of magnetic compounds only two oxides, whose O vacancies were 0.3 and 0.9 eV too high."}, "notes": ["It is in a supercell of 80 atoms that repeats every 11.6 Å.", "Its cell was run without spin, so no moment was looked for.", "In the compound the chemical potential of Ca is at most its element's, and wherever it is lower, the vacancy costs less by as much.", "The values leave out spin–orbit coupling."], "values": {"formation_energy_with_its_atom_put_in_its_element_eV": 3.09, "the_same_with_no_atom_moved_eV": 3.27, "element_as": "fcc Ca (space group Fm-3m)", "change_of_net_moment_muB": null}, "structure": {"cell": {"a": 4.103, "c": 10.743}, "sites": [["Ca", "2g", 0, 0.5, 0.2522], ["Au", "1a", 0, 0, 0], ["Zn", "1c", 0.5, 0.5, 0.5], ["Zn", "1d", 0, 0, 0.5], ["Zn", "2g", 0, 0.5, 0.857], ["Si", "1b", 0.5, 0.5, 0], ["Si", "2g", 0, 0.5, 0.6351]], "relaxed_in": "r²SCAN", "starting_structure": "a calculated one from the Alexandria database"}, "ground_state": {"method": "r²SCAN", "program": "dft", "energy_above_hull_meV_per_atom": 66, "magnetic_order": "none"}, "notes_on_the_results": {"notes": ["Relaxing moves the nearest atoms: 8 Zn by 0.02 to 0.21 Å inwards; 6 Si by 0.01 Å outwards on average; 2 Au by 0.07 Å outwards.", "A learned potential (PET-OMat) gave DFT its first guess, and found no other low minimum by pushing the atoms around this vacancy."]}, "run_times": {"this_property": ["The learned potential PET-OMat, relaxations of a supercell with a vacancy (79 atoms, 1 defect position): 42 s on 16 vCPUs (AMD EPYC).", "r²SCAN relaxation in a fixed cell, 2 runs (16 k-points, 4 steps): 96 s (80 atoms) and 2.3 min (79 atoms) on 16 vCPUs (Intel Xeon).", "r²SCAN single point, 2 runs (10 atoms): 14 s (128 k-points) and 42 s (1,000 k-points) on 4 vCPUs (Intel Xeon).", "r²SCAN single point, 2 runs (79 atoms): 46 s (16 k-points) and 3.3 min (5×5×5 k-mesh) on 16 vCPUs.", "Together these used 2.4 vCPU-hours.", "Its runs, timed or not, include those on the perfect crystal, but not any shared ones behind its element's energy."]}}